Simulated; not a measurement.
{"formula": "Zr3TaC4", "space_group": "Cmmm", "property": "phonon spectrum", "method": {"name": "harmonic phonons by finite displacements in r²SCAN", "program": "The DFT code for the forces and phonopy 4.13 for the dynamical matrices, with our own scripts for the force constants, their interpolation and the sums", "known_error": "In our tests on crystals that r²SCAN makes metals without moments, the entropy at 298 K was typically 2% from the measured one and at worst 13% too low (13 crystals), the highest optical frequency at Γ, without any longitudinal shift, typically 4% and at worst 14% (14), and the zone's boundary wasn't tested. Those tests had phonopy's usual interpolation, and not this one, which hasn't been tested against measurement. It's least sure for the softest sound waves, which it can make too stiff or too soft, and so for the displacements, above all in layers, chains or molecules."}, "notes": ["The force constants are from frozen waves at 9 distinct wavevectors, on a superlattice that is at least 11 Å across.", "The electrons are smeared by 0.15 eV, which weakens any anomaly that comes from the Fermi surface.", "The sums over the modes are given whether or not the crystal survives to each temperature, and leave out anharmonicity, thermal expansion and the electrons' part.", "The k-points can move a metal's low modes far: in our tests a denser mesh raised one by half in one metal, and made a large imaginary one real in another.", "An instability that the Fermi surface causes between the calculated wavevectors could be missed, as could a weak one to a uniform strain.", "The Debye temperature is that of a Debye spectrum with the same mean frequency, and can lie far from the usual one, which rests on the sound waves.", "Wavevectors q are in the reciprocal axes of the conventional cell. After ≡ comes the shortest equivalent one.", "The values leave out spin–orbit coupling."], "structure": {"cell": {"a": 6.575, "b": 9.274, "c": 3.28}, "sites": [["Zr", "2a", 0, 0, 0], ["Zr", "4f", 0.25, 0.25, 0.5], ["Ta", "2b", 0.5, 0, 0], ["C", "4h", 0.2601, 0, 0.5], ["C", "4i", 0, 0.2557, 0]], "relaxed_in": "r²SCAN", "starting_structure": "a calculated one from the Alexandria database"}, "values": {"has_imaginary_modes": false, "highest_frequency_cm-1": 708, "optical_frequencies_at_gamma_cm-1": [124, 144, 165, 189, 199, 213, 243, 309, 330, 466, 466, 468, 524, 528, 531, 533, 573, 580, 585, 676, 708], "frequencies_at_zone_boundary_cm-1": {"q = (1/2, 1/2, 0)": [86, 97, 132, 134, 142, 177, 202, 203, 218, 223, 245, 282, 452, 452, 498, 500, 532, 533, 539, 565, 571, 580, 617, 634], "q = (1, 0, 0) ≡ (0, 1, 0)": [103, 130, 139, 155, 156, 161, 181, 208, 210, 228, 242, 295, 466, 468, 469, 508, 513, 540, 572, 575, 588, 631, 637, 659], "q = (0, 0, 1/2)": [111, 149, 162, 180, 206, 207, 223, 251, 252, 254, 266, 296, 470, 520, 530, 538, 546, 549, 573, 577, 587, 632, 642, 658], "q = (1, 0, 1/2)": [118, 133, 137, 186, 197, 198, 205, 224, 254, 262, 317, 330, 464, 499, 507, 520, 534, 561, 564, 565, 573, 585, 675, 707], "q = (1/2, 1/2, 1/2)": [123, 138, 145, 191, 204, 208, 216, 222, 237, 275, 279, 286, 477, 493, 514, 528, 542, 561, 565, 575, 578, 606, 621, 631]}, "dispersion_cm-1": {"(ζ, 0, 0)": {"ζ = 0": [0, 0, 0, 124, 144, 165, 189, 199, 213, 243, 309, 330, 465, 466, 468, 524, 528, 531, 533, 573, 580, 585, 676, 708], "ζ = 1/4*": [52, 55, 86, 127, 144, 161, 185, 209, 211, 240, 293, 310, 458, 459, 473, 519, 519, 533, 550, 559, 575, 583, 650, 689], "ζ = 1/2*": [83, 92, 133, 141, 149, 171, 176, 203, 227, 236, 265, 267, 447, 456, 488, 504, 531, 532, 546, 560, 581, 593, 606, 651], "ζ = 3/4*": [96, 121, 132, 155, 163, 164, 190, 198, 215, 237, 238, 281, 458, 461, 475, 515, 523, 528, 573, 573, 576, 599, 636, 644], "ζ = 1": [103, 130, 139, 155, 156, 161, 181, 208, 210, 228, 242, 295, 466, 468, 469, 508, 513, 540, 572, 575, 588, 631, 637, 659]}, "(0, ζ, 0)": {"ζ = 0": [0, 0, 0, 124, 144, 165, 189, 199, 213, 243, 309, 330, 465, 466, 468, 524, 528, 531, 533, 573, 580, 585, 676, 708], "ζ = 1/4*": [38, 40, 68, 124, 149, 168, 187, 196, 209, 244, 301, 325, 463, 463, 480, 520, 526, 528, 532, 574, 583, 589, 667, 700], "ζ = 1/2*": [74, 75, 114, 125, 166, 177, 184, 189, 198, 243, 281, 312, 461, 462, 493, 519, 521, 525, 533, 578, 578, 610, 647, 681], "ζ = 3/4*": [97, 109, 134, 135, 169, 181, 182, 192, 197, 237, 256, 300, 464, 465, 478, 512, 515, 537, 559, 574, 584, 629, 635, 665], "ζ = 1": [103, 130, 139, 155, 156, 161, 181, 208, 210, 228, 242, 295, 466, 468, 469, 508, 513, 540, 572, 575, 588, 631, 637, 659]}, "(0, 0, ζ)": {"ζ = 0": [0, 0, 0, 124, 144, 165, 189, 199, 213, 243, 309, 330, 465, 466, 468, 524, 528, 531, 533, 573, 580, 585, 676, 708], "ζ = 1/8*": [56, 58, 84, 142, 152, 167, 197, 199, 222, 242, 301, 320, 460, 461, 476, 522, 529, 534, 556, 569, 580, 581, 661, 694], "ζ = 1/4": [93, 102, 127, 170, 173, 193, 194, 223, 235, 248, 283, 297, 454, 470, 521, 523, 532, 546, 561, 572, 578, 602, 630, 665], "ζ = 3/8*": [107, 135, 153, 179, 194, 198, 225, 244, 245, 263, 270, 281, 462, 506, 527, 532, 551, 558, 572, 575, 580, 606, 646, 646], "ζ = 1/2": [111, 149, 162, 180, 206, 207, 223, 251, 252, 254, 266, 296, 470, 520, 530, 538, 546, 549, 573, 577, 587, 632, 642, 658]}}, "density_of_states": {"bin_width_cm-1": 40, "percent_of_modes": [0, 1, 5, 9, 11, 11, 9, 4, 0, 0, 0, 7, 8, 12, 13, 6, 4, 0]}, "mean_frequency_cm-1": 375, "mean_frequency_by_element_cm-1": {"Zr": 221, "Ta": 138, "C": 550}, "debye_temperature_of_the_mean_frequency_K": 720, "widest_gap_cm-1": 116, "branch_groups": [{"branches": 12, "range_cm-1": [0, 330], "kinetic_energy_percent": {"Zr": 74, "Ta": 25}}, {"branches": 12, "range_cm-1": [446, 708], "kinetic_energy_percent": {"C": 99}}], "zero_point_energy_meV_per_atom": 69.8, "vibrational_free_energy_meV_per_atom": {"50 K": 70, "100 K": 69, "200 K": 61, "298 K": 46, "600 K": -35, "1000 K": -197}, "vibrational_entropy_J_per_K_mol_atoms": {"50 K": 0.8, "100 K": 3.8, "200 K": 11.2, "298 K": 17.8, "600 K": 32.6, "1000 K": 44.7}, "isochoric_heat_capacity_J_per_K_mol_atoms": {"50 K": 2.2, "100 K": 7.1, "200 K": 14.4, "298 K": 18.6, "600 K": 23.0, "1000 K": 24.2}, "isochoric_specific_heat_at_298_K_J_per_g_K": 0.296, "mean_on_site_force_constant_N_per_m": {"Zr": 282, "Ta": 230, "C": 218}, "rms_displacement_along_one_axis_at_298_K_Å": {"Zr": 0.049, "Ta": 0.053, "C": 0.059}, "rms_displacement_along_one_axis_at_0_K_Å": {"Zr": 0.03, "Ta": 0.027, "C": 0.051}, "rms_displacement_by_axis_at_298_K_Å": {"Zr": {"a": 0.049, "b": 0.049, "c": 0.048}, "Ta": {"a": 0.052, "b": 0.052, "c": 0.055}, "C": {"a": 0.059, "b": 0.059, "c": 0.059}}}, "ground_state": {"method": "r²SCAN", "program": "dft", "energy_above_hull_meV_per_atom": 1, "magnetic_order": "none"}, "notes_on_the_results": {"notes": ["For the interpolation, each force constant is shared among its pair's periodic images, with weights that fall as the seventh power of their distance, and the shares are then adjusted to meet Born and Huang's conditions of rotational invariance and zero stress. That leaves the modes at the superlattice's own wavevectors as they were calculated.", "The zone's boundary is listed only where a wave doubles the cell. The softest mode there has 91% of its kinetic energy on Ta, and moves the atoms mostly along c. Ta moves furthest.", "The dispersion's lines are in the reciprocal axes of the conventional cell, and run from Γ up to the wave that doubles the primitive cell. A point with * is interpolated, which is least sure for the lowest branches, and can make a real mode imaginary, or an imaginary one real."]}, "run_times": {"this_property": ["r²SCAN single point (8 atoms, 960 k-points): 18 s on 4 vCPUs (Intel Xeon).", "r²SCAN single point, 54 runs: from 8 s (8 atoms, 960 k-points) to 2.9 min (32 atoms, 240 k-points) on 16 vCPUs, summing to 51 min.", "phonopy, phonon spectrum and thermal properties from given force constants (8 atoms): 2 s on 4 vCPUs (AMD EPYC).", "phonopy, phonon spectrum and thermal properties from given force constants (8 atoms): 2 s on 1 vCPU (Intel Xeon).", "phonopy, phonon density of states from given force constants (8 atoms): 1 s on 1 vCPU (Intel Xeon).", "phonopy, phonon dispersion from given force constants (8 atoms): 1 s on 1 vCPU (Intel Xeon).", "Together these used 14 vCPU-hours."]}}